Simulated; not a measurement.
{"formula": "HgZnSeS", "space_group": "R3m", "property": "Raman spectrum", "method": {"name": "harmonic modes at Γ, from force constants by displacements in r²SCAN+rVV10, and Born charges and Raman tensors by perturbation theory in r²SCAN, with Placzek's formula for a powder's areas at 532 nm and 300 K, off resonance", "program": "The DFT code, with our own scripts for the modes, their symmetries and their areas", "known_error": "In our tests on 40 insulators, half of 110 measured Raman lines were met within 1.4%, and nine in ten within 7%."}, "notes": ["Strongest means of largest area. Widths aren't calculated, and a narrow line may stand taller.", "Only a few kinds of bond are examined in naming a mode's motion, so it may also stretch others.", "Stability away from Γ wasn't calculated.", "The values leave out spin–orbit coupling.", "The remaining notes are on the crystal's structure and ground state.", "Without spin–orbit coupling, a narrow gap in r²SCAN+rVV10 of a compound of Sb, Te, Hg or Tl can be too wide as well as too narrow."], "caution": "Some of these results are doubtful; see the notes after them.", "structure": {"cell": {"a": 4.069, "c": 20.016}, "sites": [["Hg", "3a", 0, 0, 0], ["Zn", "3a", 0, 0, 0.4971], ["Se", "3a", 0, 0, 0.8687], ["S", "3a", 0, 0, 0.3819]], "relaxed_in": "r²SCAN+rVV10", "starting_structure": "a calculated one from the Alexandria database"}, "values": {"lines_allowed_by_symmetry": 6, "strongest_line_cm-1": null, "strongest_line_percent_of_area": null, "strongest_line_efficiency_1e-9_per_cm_per_sr": null, "total_efficiency_1e-9_per_cm_per_sr": null, "lines": [{"frequency_cm-1": 32, "symmetry": "E", "area_percent_of_strongest": null, "kinetic_energy_and_motion": "Hg 38%, Se 32%, Zn 29%"}, {"frequency_cm-1": 126, "symmetry": "A1", "area_percent_of_strongest": null, "kinetic_energy_and_motion": "Hg 45%, Zn 30%"}, {"frequency_cm-1": 185, "symmetry": "A1", "area_percent_of_strongest": null, "kinetic_energy_and_motion": "Se 62%, Zn 36%"}, {"frequency_cm-1": 192, "symmetry": "E", "area_percent_of_strongest": null, "kinetic_energy_and_motion": "Zn 48%, Se 35%, S 15%"}, {"frequency_cm-1": 213, "symmetry": "E", "area_percent_of_strongest": null, "kinetic_energy_and_motion": "S 75%"}, {"frequency_cm-1": 301, "symmetry": "A1", "area_percent_of_strongest": null, "kinetic_energy_and_motion": "S 78%, Zn 17%; stretches Zn–S"}], "optical_modes_by_where_symmetry_allows_them": {"Raman and infrared": "3A1 + 3E"}, "mean_electronic_permittivity": 7.93}, "ground_state": {"method": "r²SCAN+rVV10", "program": "dft", "energy_above_hull_meV_per_atom": 84, "magnetic_order": "none"}, "notes_on_the_results": {"notes": ["In r²SCAN+rVV10 the least direct gap is only 0.61 eV, under our limit of 0.7 eV, below which a response of third order depends strongly on the gap, and may not be converged. So the lines' areas are unsettled, and nothing that rests on them counts as a value.", "Its lines under 50 cm⁻¹ aren't counted among the strongest, in the shares or in the efficiencies. They lie close to the laser's own line, and their areas go nearly as the inverse square of an unsure frequency. As calculated, and in percent of the strongest line above 50 cm⁻¹, the area is 1589 at 32 cm⁻¹.", "By the unsettled areas, the line of largest area above 50 cm⁻¹, at 301 cm⁻¹ and of symmetry A1, has an efficiency of 567 × 10⁻⁹ per cm and steradian, and 29% of the area of all the transverse lines above 50 cm⁻¹. Together, they have 1949 × 10⁻⁹ per cm and steradian.", "The line at 126 cm⁻¹ is 75% as strong as the strongest, so the calculation's error could make them change places.", "In the vibration at 301 cm⁻¹, with the largest move of an atom taken as 0.1 Å, the first-order changes of length include +0.13 Å for Zn–S (2.31 Å long), −0.04 Å for Hg–S (2.54 Å long) and −0.02 Å for Hg–Se (2.63 Å long).", "With a least direct gap of only 0.61 eV in r²SCAN+rVV10, the Raman strengths are rough, and in our test a gap of 1.2 eV gave ZnO the wrong strongest line. They grow fast as a gap narrows, so any error in the gap shows in them, and a laser of 2.33 eV that is near the real gap, or above it, gives other strengths, by resonance.", "Polar modes are given at their transverse frequencies, with only the Raman area that is scattered within about 15 cm⁻¹ of those. Their longitudinal and oblique waves scatter at other frequencies, up to 329 cm⁻¹, and are left out of the lines, the total and the shares."]}, "run_times": {"this_property": ["r²SCAN+rVV10 finite-difference Γ-point phonons with their ground state (4 atoms, 500 k-points): 64 s on 4 vCPUs (Intel Xeon).", "r²SCAN DFPT permittivity and Born charges with their ground state (4 atoms, 500 k-points, further k-points of its own for the field's response): 37 s on 4 vCPUs (AMD EPYC 9R45).", "r²SCAN DFPT Raman tensors and χ⁽²⁾ with their ground state (4 atoms, 6×6×6 k-mesh, 12×12×12 k-mesh for the density and further k-points of its own for the field's response): 2.7 min on 16 vCPUs (Intel Xeon).", "Together these used 50 vCPU-minutes."]}}